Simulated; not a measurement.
{"formula": "RhSn2", "space_group": "I4/mcm", "property": "relaxed structure and ground state", "method": {"name": "BEEF-vdW", "program": "VASP 6.6.1", "in_general": "The crystal is relaxed with density functional theory in VASP, a plane-wave PAW code, using BEEF-vdW, a nonlocal van der Waals functional that was trained on molecules, solids and surfaces, with spin. DFT starts from a learned potential's guess (PET-MAD or PET-OMat) where that lies near the starting structure, and from the starting structure too where the guess goes far. A few collinear magnetic orders are tried wherever a moment survives, and the relaxation keeps the starting symmetry unless such an order lowers it. All this is at 0 K, for perfectly ordered crystals, without zero-point energy, spin–orbit coupling or a Hubbard U. VASP gives the energies, forces and stresses, and our own optimiser moves the atoms and the cell, with the stress corrected for the finite cutoff."}, "values": {"volume_Å3_per_atom": 20.64, "density_g_per_cm3": 9.13, "formation_energy_eV_per_atom": -0.359, "band_gap_eV": 0.0, "magnetic_order": "none"}, "structure": {"cell": {"a": 6.536, "c": 5.798}, "sites": [["Rh", "4a", 0, 0, 0.25], ["Sn", "8h", 0.1625, 0.6625, 0]], "relaxed_in": "BEEF-vdW", "starting_structure": "a measured one from the Crystallography Open Database", "before_relaxation": {"space_group": "I4/mcm", "cell": {"a": 6.41, "c": 5.656}, "sites": [["Rh", "4a", 0, 0, 0.25], ["Sn", "8h", 0.1605, 0.6605, 0]]}}, "measured": ["Measured at an unlisted temperature: a = 6.410 Å and c = 5.656 Å (Havinga et al., Journal of the Less-Common Metals 27, 169, 1972; COD 1523795). The relaxed volume is 6.6% larger. In the measured cell, the relaxed fractional coordinates put every atom within 0.02 Å of its measured place."], "notes_on_the_results": {"notes": ["Relaxed RhSn₂: space group I4/mcm, 6 atoms in the primitive cell, 20.64 Å³ per atom, 9.13 g/cm³", "Neighbours: Rh has 8 Sn at 2.84 Å and 2 Rh at 2.90 Å. Sn has 4 Rh at 2.84 Å and 11 Sn at 3.00 to 3.59 Å.", "Formation energy: −0.359 eV per atom, from fcc Rh (space group Fm-3m) and grey Sn (space group Fd-3m).", "Magnetism: no moments. No lower state came from starting with parallel spins.", "Band gap (BEEF-vdW): none, so it is a metal. The density of states at the Fermi level, averaged over about 0.1 eV, is 0.45 per eV per atom."]}, "run_times": {"this_calculation": ["VASP, BEEF-vdW single point, 4 runs (6 atoms): from 27 s (192 k-points, light settings) to 78 s (192 k-points, spin-polarised, light settings) on 16 vCPUs, summing to 3.8 min.", "The learned potential PET-OMat, finite-difference Hessian to precondition DFT's relaxation, 2 runs (6 atoms): 7 to 8 s each on 4 vCPUs (Intel Xeon).", "VASP, BEEF-vdW relaxation, 2 runs (6 atoms, 3 steps): 1.7 min (192 k-points) and 2.6 min (360 k-points) on 16 vCPUs (AMD EPYC).", "VASP, BEEF-vdW single point with band energies (6 atoms, 7×7×7 k-mesh, bands at 94 k-points): 1.9 min on 16 vCPUs (AMD EPYC).", "Together these used 2.7 vCPU-hours."]}}